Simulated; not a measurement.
{"material": "amorphous C₇₂Si₂₈ at 2.006 g/cm³", "family": "covalent amorphous films", "design": {"base": "C", "second": "Si", "second_percent": 28, "third": null, "third_percent": 0, "fourth": null, "fourth_percent": 0, "packing": 71}, "nominal_atomic_percent": {"C": 72.0, "Si": 28.0}, "method": "One cell of this glass, which learned potentials quenched from the melt and DFT then relaxed. One cell's values scatter about the glass's. Springs hindered gas molecules from forming while it was hot, and where there is Si they also hinder any O from bonding to C or H. The density is an input. So fast a quench leaves far more dangling bonds than a real film has, and the composition may really crystallise or unmix. VASP then calculated the cells in r²SCAN+rVV10 at one k-point, without spin. A cell counts as relaxed if no force is over 0.15 eV/Å. A learned potential proposes how the ions follow a strain or a field, and directions in which it slides are pinned. That can leave one cell's modulus a fifth too high. The moduli are Voigt's averages, an upper bound. Neighbours are counted within 0.4 Å of the sum of their covalent radii but not across four-membered rings, and their means are over the atoms other than hydrogen. The mean bond length averages each kind of bond's median, and leaves out bonds to hydrogen. The formation energy is from the elements' crystals and molecules, whose runs had their own cutoff and k-meshes, with no correction. The electrons' responses are plain r²SCAN's. The spectrum is of independent electrons on a finer mesh, with the empty bands raised by HSE06's shift. The index is at 633 nm, from ε∞ in a finite field, with that spectrum's dispersion. A defect's absorption can pull a cell's index below √ε∞.", "check_against_measurements": {"summary": "Against measurements on deposited films, at their measured densities, this method's mean error, and its root-mean-square error in a change, were: Young's modulus 15% high and 31% (9 cases, and 4 with no value); index 31% high and 76% (10 cases, and 7 with no value); dielectric constant κ 4% low and 23% (13 cases, and 1 with no value). Over amorphous materials of all sorts, they were 1% high and 2% for 50 bond lengths, and 1% high and 13% for 53 coordination numbers. The index did no better than predicting no change. No formation energy or thermal conductivity was compared.", "properties": {"Young's modulus": {"bar": "missed, with an error in a change of 31%, against a bar of 22% and 143% for predicting no change", "least_change_taken_as_resolved": "37%"}, "dielectric constant κ": {"bar": "missed, with an error in a change of 23%, against a bar of 15% and 40% for predicting no change", "least_change_taken_as_resolved": "27%"}, "mean bond length": {"bar": "missed, with an error in a change of 2.7% among films, against a bar of 2% and 22% for predicting no change", "least_change_taken_as_resolved": "4%"}, "mean coordination number": {"bar": "missed, with an error in a change of 13% (15% among films), against a bar of 10% and 69% for predicting no change", "least_change_taken_as_resolved": "17%"}}, "failed": {"refractive index": "an error in a change of 76%, against a bar of 3.5% and 18% for predicting no change"}}, "atoms_in_the_cell": {"C": 72, "Si": 28}, "density_g_per_cm3": 2.006, "youngs_modulus_gpa": 136.531, "mean_coordination": 3.24, "mean_bond_length_angstrom": 1.739, "formation_energy_ev_per_atom": 0.621, "pressure_gpa": -6.521, "bulk_modulus_gpa": 86.12, "shear_modulus_gpa": 55.241, "hse06_gap_between_levels_at_gamma_ev": 0.308, "failures": ["It gave no response to a field. Its gap in r²SCAN is under 0.25 eV, which is too narrow for a finite field."], "structure_from_the_learned_potential": {"cubic_cell_side_angstrom": 11.098, "positions_angstrom": {"C": [[0.014, 7.662, 5.542], [1.568, 0.786, 4.135], [3.931, 7.909, 2.73], [1.016, 8.183, 4.539], [4.328, 9.187, 0.641], [7.127, 4.812, 1.819], [8.764, 10.941, 5.072], [2.255, 5.039, 4.36], [7.007, 0.6, 3.529], [10.021, 7.084, 2.0], [8.864, 7.16, 6.28], [1.441, 10.434, 3.813], [9.814, 1.337, 2.375], [4.306, 9.163, 2.159], [4.052, 7.624, 4.1], [8.619, 5.888, 0.471], [7.132, 1.264, 0.616], [5.287, 4.769, 10.603], [9.854, 1.701, 9.082], [0.481, 7.168, 6.762], [7.778, 2.201, 5.2], [3.021, 3.52, 1.101], [0.536, 8.468, 3.171], [9.279, 1.536, 10.394], [9.505, 6.327, 10.514], [2.735, 4.348, 5.417], [3.597, 6.138, 9.207], [3.441, 2.595, 0.176], [4.41, 5.302, 9.806], [3.157, 3.978, 6.585], [7.205, 3.292, 4.444], [2.141, 4.461, 3.047], [5.494, 8.865, 7.144], [4.505, 10.248, 3.087], [5.13, 10.262, 7.062], [1.844, 9.936, 6.23], [4.885, 10.852, 5.713], [2.646, 3.241, 2.549], [4.889, 8.512, 4.859], [10.257, 4.458, 7.454], [8.049, 5.486, 2.699], [6.736, 4.776, 10.244], [10.981, 0.989, 8.555], [7.772, 0.832, 4.681], [7.48, 5.091, 0.413], [2.016, 6.924, 6.779], [4.394, 0.576, 2.497], [4.934, 10.189, 10.973], [4.19, 1.82, 10.584], [0.201, 0.977, 7.152], [1.046, 9.691, 2.62], [4.803, 9.911, 4.529], [0.592, 10.994, 0.361], [1.053, 9.921, 1.149], [1.408, 9.244, 9.256], [9.417, 8.563, 4.131], [4.016, 7.5, 9.731], [5.199, 10.019, 9.544], [5.123, 10.897, 8.439], [8.912, 6.208, 1.84], [10.278, 8.009, 2.95], [9.001, 9.781, 4.441], [4.695, 1.174, 5.445], [6.169, 3.192, 3.46], [9.683, 7.746, 5.343], [3.64, 7.963, 11.076], [8.823, 2.457, 6.195], [1.528, 9.546, 4.945], [9.086, 6.474, 9.211], [5.616, 8.045, 6.03], [6.056, 3.984, 2.294], [7.863, 1.789, 10.624]], "Si": [[7.048, 6.645, 6.278], [3.544, 6.68, 1.404], [1.695, 8.674, 7.557], [2.481, 6.878, 4.891], [2.967, 1.564, 3.223], [7.203, 6.279, 8.883], [8.985, 3.01, 7.97], [1.768, 5.216, 1.335], [5.515, 8.272, 8.934], [4.904, 1.662, 8.789], [10.883, 1.631, 3.857], [9.981, 6.37, 7.573], [9.994, 1.057, 5.902], [2.521, 5.445, 7.815], [9.888, 3.935, 5.633], [1.61, 8.526, 10.977], [5.258, 0.729, 0.715], [7.047, 2.968, 9.348], [0.754, 10.833, 9.641], [10.344, 1.032, 0.725], [0.543, 4.258, 8.716], [0.018, 6.733, 0.444], [5.452, 1.52, 3.771], [8.041, 0.975, 2.165], [7.99, 5.006, 4.554], [3.708, 2.114, 6.781], [4.661, 4.584, 1.246], [1.794, 0.698, 6.259]]}}, "structure_relaxed_by_dft": {"cubic_cell_side_angstrom": 11.098, "positions_angstrom": {"C": [[0.014, 7.592, 5.509], [1.482, 0.813, 4.215], [3.944, 7.955, 2.693], [1.02, 8.187, 4.549], [4.361, 9.257, 0.607], [7.194, 4.778, 1.764], [8.796, 10.888, 5.075], [2.172, 5.072, 4.464], [7.016, 0.463, 3.543], [10.079, 7.027, 2.011], [8.857, 7.044, 6.221], [1.401, 10.457, 3.86], [9.784, 1.473, 2.426], [4.33, 9.217, 2.122], [4.074, 7.656, 4.062], [8.663, 5.897, 0.44], [7.088, 1.322, 0.657], [5.286, 4.833, 10.589], [9.769, 1.622, 9.112], [0.47, 7.045, 6.676], [7.736, 2.119, 5.213], [3.087, 3.482, 1.243], [0.577, 8.463, 3.163], [9.224, 1.527, 10.439], [9.569, 6.317, 10.494], [2.342, 4.349, 5.563], [3.622, 6.231, 9.215], [3.451, 2.576, 0.253], [4.362, 5.327, 9.825], [2.516, 3.76, 6.724], [7.235, 3.231, 4.413], [2.133, 4.465, 3.138], [5.526, 8.985, 7.084], [4.484, 10.286, 3.059], [5.11, 10.385, 6.978], [1.862, 9.935, 6.257], [4.772, 10.908, 5.636], [2.716, 3.263, 2.721], [4.893, 8.548, 4.836], [10.381, 4.291, 7.365], [8.145, 5.398, 2.682], [6.737, 4.811, 10.19], [10.892, 0.9, 8.601], [7.752, 0.754, 4.711], [7.503, 5.128, 0.376], [1.989, 7.024, 6.826], [4.385, 0.627, 2.499], [4.941, 10.276, 10.931], [4.175, 1.892, 10.54], [0.138, 0.913, 7.2], [1.044, 9.722, 2.655], [4.749, 9.95, 4.504], [0.583, 11.022, 0.406], [1.074, 9.97, 1.184], [1.442, 9.263, 9.296], [9.426, 8.513, 4.095], [4.05, 7.619, 9.653], [5.198, 10.124, 9.486], [5.104, 11.019, 8.392], [8.976, 6.151, 1.837], [10.32, 7.985, 2.931], [9.057, 9.746, 4.43], [4.443, 1.283, 5.241], [6.233, 3.159, 3.408], [9.666, 7.658, 5.297], [3.703, 8.03, 11.043], [8.779, 2.394, 6.209], [1.508, 9.537, 4.976], [9.165, 6.404, 9.157], [5.618, 8.102, 6.018], [6.12, 3.976, 2.238], [7.806, 1.827, 10.657]], "Si": [[7.03, 6.58, 6.296], [3.624, 6.711, 1.367], [1.96, 8.755, 7.638], [2.535, 6.913, 4.91], [3.081, 1.552, 3.57], [7.261, 6.289, 8.845], [8.994, 2.983, 7.956], [1.845, 5.209, 1.413], [5.552, 8.376, 8.885], [4.889, 1.769, 8.749], [10.86, 1.776, 3.948], [10.037, 6.186, 7.513], [9.964, 1.011, 5.914], [2.354, 5.661, 8.012], [9.951, 3.759, 5.525], [1.689, 8.551, 11.007], [5.222, 0.805, 0.726], [7.045, 3.027, 9.352], [0.726, 10.832, 9.67], [10.311, 1.066, 0.798], [1.011, 3.759, 8.188], [0.075, 6.724, 0.443], [5.546, 1.5, 3.702], [8.038, 0.967, 2.196], [8.078, 4.913, 4.521], [3.567, 2.122, 6.774], [4.703, 4.582, 1.253], [1.722, 0.678, 6.296]]}}, "run_times": ["melt and quenches on learned NEPs in LAMMPS, and an anneal on PET-MAD-S 1.6, 6 runs (100 atoms): 3,841 to 4,597 s each on 4 vCPUs (AMD EPYC).", "r²SCAN+rVV10 relaxation in VASP, 4 runs (100 atoms): 391 to 1,831 s each on 16 vCPUs (AMD EPYC, Intel Xeon).", "a step, with no result, 4 runs: 64 to 111 s each on 16 vCPUs (AMD EPYC).", "r²SCAN+rVV10 elastic constants in VASP, 4 runs (100 atoms): 758 to 1,757 s each on 16 vCPUs (AMD EPYC).", "HSE06 levels in VASP, 4 runs (100 atoms): 110 to 920 s each on 16 vCPUs (AMD EPYC).", "r²SCAN optical spectrum in VASP, 4 runs (100 atoms): 379 to 829 s each on 16 vCPUs (AMD EPYC, Intel Xeon)."]}